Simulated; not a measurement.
{"material": "amorphous SiO₂/largely crystalline HfO₂ with an oxide layer of Ti, at 3.6×10¹⁴ cations/cm²", "family": "thinner and thicker dipole layers between amorphous silica and largely crystalline hafnia", "design": {"dopant": "Ti", "codopant": null, "share": 50, "cations": 4}, "added_cations_1e14_per_cm2": {"Ti": 3.63}, "method": "Learned potentials made this structure. NEP89 quenched the two films, and PET-MAD relaxed them, and then, with every mass set to 25 u, melted the middle of the stack at 5000 K, held it at 3200 K for 4.5 ps, cooled it to 1400 K in 9 ps and then to 100 K, and relaxed it. r²SCAN at 500 eV (PAW, Γ point, dipole correction) then relaxed it for up to 12 steps, towards 0.12 eV/Å. Atoms tagged 0 stayed where the potentials put them, and those tagged 2 moved as one body. The undoped stacks' and crystalline oxides' values were calculated beforehand in the DFT code, with the same PAW files. A threshold shift is the vacuum step of a blank, which is the same stack with a layer of HfO₂, less this stack's. The blank's layer has as many cations as this one. What HSE06 adds to the blank is taken from a blank with eight. No cell was tested for whether bonds still join the silica to the hafnia.", "check_against_measurements": "At this dose the method failed its check. With La, Al and Y, mean shifts from the blank were 0.165 V off, where predicting no shift gives 0.166, though the three came out in the measured order. From the stack with no layer, which wasn't the check's zero, they were 0.05 V off. The measured values were interpolated or scaled from other doses, and the other elements and quantities are unchecked at this one. Measured with Ti alone, in other stacks: about +0.25 V for 1 nm of its oxide (Maeng et al., Applied Physics Letters 96, 082905, 2010).", "limits": "There is no silicon channel, gate metal or fixed charge, and the layer was put at the interface by hand. The potentials have no explicit long-range electrostatics. PET-MAD's energies favour large dipoles more than r²SCAN's do, so it probably exaggerates differences between layers. The slab's free faces can set its gap. The melt's height is fixed by an assumed volume for each oxide, which the added thickness mostly repeats.", "note": "This is one small glass. Its step scatters from glass to glass by 0.6 to 1.2 V, depending on the layer, so only the mean of many is a prediction. A state's shares are as the DFT code divides it among the atoms, and another division would give other shares.", "zero_of_the_shifts": "The blank only adds HfO₂ to HfO₂, which should shift nothing, yet its vacuum step lies 0.21 ± 0.05 V from that of the stack with no layer, for an unknown cause. So the zero of these shifts is unsure by about that much, and those from the blank were mostly more negative than the measured ones. This layer's mean shift is negative from the blank and positive from the stack with no layer, so the calculation doesn't show which way it moves a threshold.", "threshold_shift_of_all_cells_V": {"mean": -0.083, "standard_error": 0.065, "cells": 126, "mean_from_the_stack_with_no_layer": 0.122}, "r2SCAN": {"vacuum_step_hafnia_less_silica_eV": -1.037, "slab_gap_eV": 2.401, "highest_filled_state_shares": {"Si": 0.0, "O": 0.96, "Hf": 0.04, "Ti": 0.01}, "lowest_empty_state_shares": {"Si": 0.02, "O": 0.23, "Hf": 0.01, "Ti": 0.74}, "threshold_shift_V": 0.371, "largest_force_left_eV_per_angstrom": 0.074, "dopants": {"Ti": {"effective_coordination_number": 4.44, "oxygen_bond_angstrom": 1.872, "share_of_its_oxygens_on_Si": 0.29, "share_of_its_oxygens_on_Hf": 0.65}}, "Si_O_Si_bridges": 43, "oxygens_on_one_Si": 10, "O_O_bonds": 0}, "structure_from_the_learned_potentials": {"cell_angstrom": [10.5, 10.5, 28.0], "elements": "Si O Si O O O O O O Si O O Si O O O Si O O O Si O O O Si O O O O O Si O Si Si Si Si Si Si O O O O O Si Si O O O Si O O Si O Si Si O O Si O Si O O O O Si O O O O O Si O O O O Hf O O O O Hf O O Hf O Hf Hf O O O O O Hf O Hf O Hf O Hf Hf Hf O Hf O Hf O Hf O Hf O O Hf O O Hf O Hf O O O O O O Hf Hf Hf Hf O O O O Hf O O O O O O O O O Hf O O O O O Ti O Ti Ti O O Ti O O", "tags": "110101100111101110000000111110101111000111001001001010011001101110010001122221121222121211112112111212122211222112112211121112211222222211112212111111111111", "positions_angstrom": [[8.462, 2.365, 11.92], [8.633, 1.135, 12.989], [9.562, 9.841, 6.603], [0.208, 7.165, 12.118], [8.583, 8.67, 5.995], [8.386, 6.465, 12.763], [1.293, 1.373, 11.931], [3.155, 3.699, 8.158], [9.185, 4.072, 5.898], [3.182, 5.097, 11.584], [2.86, 10.418, 10.476], [1.729, 9.145, 12.467], [7.48, 8.122, 9.834], [2.905, 9.26, 7.89], [4.329, 8.377, 9.69], [5.855, 3.332, 10.054], [2.902, 9.075, 9.49], [1.441, 1.63, 7.593], [7.373, 2.01, 6.077], [2.531, 6.176, 7.608], [7.741, 3.559, 6.529], [5.068, 5.57, 7.887], [2.299, 7.861, 5.667], [6.284, 1.317, 8.349], [2.243, 0.094, 11.988], [1.206, 2.876, 9.838], [6.716, 9.517, 10.315], [4.601, 4.461, 12.1], [9.512, 8.399, 17.473], [8.574, 0.166, 7.62], [8.152, 10.223, 13.704], [7.752, 3.458, 8.184], [5.455, 8.558, 10.802], [6.998, 2.488, 9.261], [5.693, 3.326, 11.674], [10.392, 3.256, 15.085], [7.122, 0.737, 7.092], [2.515, 6.272, 5.99], [0.587, 4.054, 7.613], [3.136, 0.432, 13.44], [9.905, 3.124, 11.776], [3.372, 5.429, 10.016], [2.121, 0.061, 5.689], [1.067, 1.28, 6.024], [9.168, 7.65, 12.063], [4.037, 5.784, 5.513], [10.129, 0.573, 5.69], [1.783, 8.07, 10.116], [3.575, 5.255, 8.442], [0.416, 9.106, 7.114], [7.203, 3.36, 12.302], [7.108, 8.424, 6.694], [9.79, 2.81, 16.537], [5.492, 5.781, 6.327], [1.964, 9.177, 6.564], [6.363, 7.198, 10.673], [4.787, 9.168, 12.125], [1.657, 3.068, 8.33], [7.347, 8.009, 8.253], [0.96, 2.882, 11.415], [8.924, 7.84, 10.444], [6.373, 9.893, 6.534], [2.738, 6.568, 12.163], [1.996, 4.026, 11.951], [1.646, 7.695, 11.703], [0.985, 2.749, 5.315], [1.237, 5.369, 5.442], [8.037, 1.901, 10.388], [6.233, 7.219, 6.061], [6.572, 4.59, 6.001], [0.334, 4.105, 6.012], [8.782, 9.079, 12.736], [5.563, 1.826, 17.037], [2.352, 8.31, 20.864], [0.589, 3.376, 22.679], [4.101, 7.196, 21.151], [5.847, 5.79, 20.665], [4.14, 9.826, 18.827], [3.963, 1.83, 19.056], [7.605, 0.57, 22.616], [5.934, 0.446, 18.326], [4.097, 3.38, 22.678], [0.596, 0.568, 22.622], [4.095, 1.945, 21.153], [2.56, 4.563, 16.96], [0.601, 7.193, 21.158], [9.375, 3.168, 18.384], [7.593, 3.379, 22.675], [7.938, 1.671, 18.944], [1.028, 4.425, 14.925], [2.688, 9.625, 16.673], [3.67, 6.116, 14.825], [9.344, 4.529, 22.252], [7.531, 7.04, 19.043], [5.99, 5.536, 18.55], [2.34, 0.533, 20.667], [9.451, 10.393, 18.724], [4.035, 7.014, 19.069], [8.135, 5.602, 14.497], [2.343, 4.528, 22.252], [2.444, 0.444, 18.488], [5.845, 3.061, 20.857], [4.148, 8.345, 17.491], [4.094, 5.82, 22.619], [0.591, 1.943, 21.15], [4.107, 8.628, 22.679], [9.309, 6.308, 18.355], [0.66, 7.022, 19.06], [5.846, 4.53, 22.246], [7.601, 8.629, 22.677], [5.852, 8.313, 20.856], [4.088, 3.145, 17.446], [2.546, 1.699, 16.818], [9.344, 5.789, 20.672], [2.3, 5.71, 18.622], [5.094, 1.836, 12.045], [9.354, 9.781, 22.248], [9.355, 8.311, 20.864], [5.42, 4.573, 16.785], [5.7, 6.995, 17.118], [7.884, 4.569, 18.48], [0.606, 8.626, 22.685], [0.185, 4.692, 18.427], [7.504, 8.374, 16.506], [1.92, 0.6, 15.234], [7.596, 1.945, 21.146], [5.854, 9.778, 22.248], [0.323, 1.68, 18.98], [7.627, 9.769, 18.232], [5.848, 0.536, 20.665], [7.592, 5.822, 22.624], [7.601, 7.196, 21.152], [4.098, 0.57, 22.621], [2.342, 3.057, 20.867], [9.35, 0.536, 20.661], [2.337, 5.785, 20.669], [8.304, 9.726, 15.232], [0.502, 9.804, 15.51], [8.516, 6.331, 16.416], [6.362, 4.802, 14.404], [0.595, 5.818, 22.629], [2.352, 9.779, 22.253], [0.836, 9.716, 18.456], [9.343, 3.063, 20.859], [5.682, 9.497, 16.784], [6.515, 10.494, 13.708], [0.67, 1.925, 14.558], [0.82, 8.472, 16.696], [6.684, 7.282, 14.902], [5.412, 5.931, 15.392], [5.008, 0.285, 12.917], [0.654, 7.075, 15.525], [9.122, 3.885, 14.325], [2.029, 5.774, 15.577], [2.449, 7.127, 17.116], [4.164, 4.481, 18.968]]}, "structure_after_r2SCAN": {"cell_angstrom": [10.5, 10.5, 28.0], "elements": "Si O Si O O O O O O Si O O Si O O O Si O O O Si O O O Si O O O O O Si O Si Si Si Si Si Si O O O O O Si Si O O O Si O O Si O Si Si O O Si O Si O O O O Si O O O O O Si O O O O Hf O O O O Hf O O Hf O Hf Hf O O O O O Hf O Hf O Hf O Hf Hf Hf O Hf O Hf O Hf O Hf O O Hf O O Hf O Hf O O O O O O Hf Hf Hf Hf O O O O Hf O O O O O O O O O Hf O O O O O Ti O Ti Ti O O Ti O O", "tags": "110101100111101110000000111110101111000111001001001010011001101110010001122221121222121211112112111212122211222112112211121112211222222211112212111111111111", "positions_angstrom": [[8.483, 2.567, 11.881], [8.682, 1.436, 13.029], [9.562, 9.841, 6.603], [0.24, 7.345, 12.124], [8.583, 8.67, 5.995], [8.365, 6.855, 12.733], [1.259, 1.421, 11.981], [3.155, 3.699, 8.158], [9.185, 4.072, 5.898], [3.192, 5.159, 11.578], [2.877, 10.52, 10.473], [1.879, 9.227, 12.503], [7.512, 8.246, 9.819], [2.905, 9.26, 7.89], [4.337, 8.448, 9.719], [5.833, 3.386, 10.018], [2.918, 9.156, 9.502], [1.441, 1.63, 7.593], [7.373, 2.01, 6.077], [2.531, 6.176, 7.608], [7.741, 3.559, 6.529], [5.068, 5.57, 7.887], [2.299, 7.861, 5.667], [6.284, 1.317, 8.349], [2.298, 0.201, 12.011], [1.254, 2.862, 9.845], [6.708, 9.636, 10.24], [4.621, 4.55, 12.103], [9.793, 8.973, 17.512], [8.574, 0.166, 7.62], [8.293, 10.499, 13.705], [7.752, 3.458, 8.184], [5.493, 8.66, 10.79], [6.975, 2.51, 9.256], [5.733, 3.453, 11.643], [10.677, 3.938, 15.048], [7.122, 0.737, 7.092], [2.515, 6.272, 5.99], [0.587, 4.054, 7.613], [3.222, 0.64, 13.405], [9.931, 3.283, 11.689], [3.378, 5.469, 10.009], [2.121, 0.061, 5.689], [1.067, 1.28, 6.024], [9.248, 7.956, 12.03], [4.037, 5.784, 5.513], [10.129, 0.573, 5.69], [1.804, 8.158, 10.138], [3.575, 5.255, 8.442], [0.416, 9.106, 7.114], [7.242, 3.587, 12.245], [7.108, 8.424, 6.694], [10.078, 3.467, 16.497], [5.492, 5.781, 6.327], [1.964, 9.177, 6.564], [6.427, 7.32, 10.686], [4.858, 9.284, 12.126], [1.657, 3.068, 8.33], [7.347, 8.009, 8.253], [0.981, 2.937, 11.42], [8.983, 8.12, 10.416], [6.373, 9.893, 6.534], [2.755, 6.624, 12.171], [2.029, 4.073, 11.941], [1.706, 7.797, 11.728], [0.985, 2.749, 5.315], [1.237, 5.369, 5.442], [8.014, 1.981, 10.406], [6.233, 7.219, 6.061], [6.572, 4.59, 6.001], [0.334, 4.105, 6.012], [8.984, 9.407, 12.715], [5.83, 2.444, 17.071], [2.623, 8.948, 20.871], [0.86, 4.015, 22.686], [4.372, 7.835, 21.158], [6.118, 6.428, 20.672], [4.382, 10.454, 18.815], [4.202, 2.462, 19.066], [7.876, 1.208, 22.623], [6.207, 1.055, 18.334], [4.368, 4.019, 22.685], [0.867, 1.206, 22.629], [4.366, 2.584, 21.16], [2.869, 5.234, 16.931], [0.872, 7.832, 21.165], [9.648, 3.776, 18.354], [7.864, 4.018, 22.682], [8.218, 2.292, 18.946], [1.2, 5.215, 14.971], [2.938, 10.247, 16.624], [3.934, 6.843, 14.839], [9.615, 5.168, 22.26], [7.795, 7.684, 19.016], [6.254, 6.147, 18.574], [2.611, 1.172, 20.675], [9.737, 11.01, 18.752], [4.291, 7.648, 19.069], [8.346, 6.111, 14.531], [2.614, 5.167, 22.26], [2.696, 1.09, 18.491], [6.116, 3.699, 20.865], [4.383, 8.972, 17.495], [4.365, 6.459, 22.626], [0.862, 2.581, 21.158], [4.378, 9.267, 22.686], [9.593, 6.902, 18.397], [0.925, 7.627, 19.091], [6.117, 5.169, 22.254], [7.872, 9.268, 22.684], [6.123, 8.952, 20.863], [4.348, 3.768, 17.462], [2.824, 2.335, 16.803], [9.615, 6.428, 20.679], [2.552, 6.32, 18.632], [5.214, 1.944, 12.06], [9.625, 10.42, 22.256], [9.626, 8.949, 20.871], [5.716, 5.172, 16.83], [5.945, 7.596, 17.146], [8.166, 5.183, 18.526], [0.877, 9.264, 22.692], [0.474, 5.288, 18.447], [7.752, 8.89, 16.618], [2.157, 1.25, 15.23], [7.868, 2.584, 21.154], [6.125, 10.417, 22.255], [0.6, 2.304, 18.968], [7.919, 10.395, 18.238], [6.12, 1.175, 20.672], [7.863, 6.46, 22.632], [7.872, 7.835, 21.159], [4.369, 1.208, 22.628], [2.613, 3.696, 20.874], [9.621, 1.174, 20.668], [2.608, 6.423, 20.676], [8.542, 10.124, 15.241], [0.641, 10.673, 15.722], [8.814, 6.885, 16.439], [6.577, 5.322, 14.448], [0.866, 6.456, 22.637], [2.624, 10.417, 22.26], [1.127, 10.316, 18.535], [9.614, 3.702, 20.866], [5.958, 10.084, 16.823], [6.635, 10.593, 13.694], [1.057, 2.684, 14.492], [1.056, 9.167, 16.707], [6.94, 7.8, 14.951], [5.661, 6.511, 15.419], [5.115, 0.389, 12.923], [1.01, 7.912, 15.4], [9.388, 4.449, 14.237], [2.297, 6.519, 15.58], [2.641, 7.764, 17.156], [4.423, 5.094, 18.992]]}, "run_times": ["melt and quench of 2 cells with the learned potential PET-MAD, 64 runs (156 atoms): 2,020 to 5,730 s each on 4 vCPUs (AMD EPYC, Intel Xeon).", "r²SCAN relaxation, 128 runs (156 atoms): 102 to 724 s each on 16 vCPUs (AMD EPYC, Intel Xeon).", "HSE06 single point, 4 runs (156 atoms): 364 to 575 s each on 16 vCPUs (AMD EPYC)."]}